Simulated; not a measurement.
{"material": "amorphous SiO₂/largely crystalline HfO₂ with an oxide layer of 75% P and 25% Nd", "family": "dipole layers between amorphous silica and largely crystalline hafnia", "design": {"dopant": "P", "codopant": "Nd", "share": 25}, "added_cations_1e14_per_cm2": {"Nd": 1.81, "P": 5.44}, "method": "Learned potentials made this structure. NEP89 quenched the two films, and PET-MAD relaxed them, and then, with every mass set to 25 u, melted the middle of the stack at 5000 K, held it at 3200 K for 4.5 ps, cooled it to 1400 K in 9 ps and then to 100 K, and relaxed it. r²SCAN in our DFT code at 500 eV (PAW, Γ point, dipole correction) then relaxed it for up to 12 steps, towards 0.12 eV/Å. Atoms tagged 0 stayed where the potentials put them, and those tagged 2 moved as one body. The undoped stacks' and crystalline oxides' values were calculated beforehand in our DFT code, with the same PAW files. A threshold shift is the vacuum step of a blank, which is the same stack with a layer of HfO₂, less this stack's. The learned potential is poor for open 4f shells, so it melted La in place of Nd, and only the DFT relaxation tells the two apart. There Nd is trivalent, with its 4f electrons held in the core, so their levels are left out of the gap. In trials with P alone, no chain of bonds joined the silica to the hafnia in 3 of 16 cells. The shift of such a cell is that of two separate faces with the oxide between them, and not of a bonded gate stack.", "check_against_measurements": "This method missed its check: for six elements, differences between mean shifts were 0.32 V off, where 0.25 was allowed and predicting no change gives 0.44. That supports a large change's direction, and not its size. The other quantities are unchecked. No measured shift was compared for Nd. No measured shift was compared for P.", "limits": "There is no silicon channel, gate metal or fixed charge, and the layer was put at the interface by hand. The potentials have no explicit long-range electrostatics. PET-MAD's energies favour large dipoles more than r²SCAN's do, so it probably exaggerates differences between layers. The slab's free faces can set its gap. The melt's height is fixed by an assumed volume for each oxide, which the added thickness mostly repeats.", "note": "This is one small glass. Its step scatters from glass to glass by 0.6 to 1.2 V, depending on the layer, so only the mean of many is a prediction. A state's shares are as our DFT code divides it among the atoms, and another division would give other shares.", "caution": "Some of these results are doubtful; see the notes after them.", "zero_of_the_shifts": "The blank only adds HfO₂ to HfO₂, which should shift nothing, yet its vacuum step lies 0.26 ± 0.05 V from that of the stack with no layer, for an unknown cause. So the zero of these shifts is unsure by about that much, and those from the blank were mostly more negative than the measured ones.", "threshold_shift_of_all_cells_V": {"mean": -0.706, "standard_error": 0.099, "cells": 126, "mean_from_the_stack_with_no_layer": -0.432}, "r2SCAN": {"vacuum_step_hafnia_less_silica_eV": -3.48, "slab_gap_eV": 0.249, "highest_filled_state_shares": {"O": 0.93, "Si": 0.07, "Hf": 0.0, "P": 0.0, "Nd": 0.0}, "lowest_empty_state_shares": {"O": 0.39, "Si": 0.0, "Hf": 0.6, "P": 0.0, "Nd": 0.0}, "threshold_shift_V": 1.862, "largest_force_left_eV_per_angstrom": 0.092, "dopants": {"Nd": {"effective_coordination_number": 6.25, "oxygen_bond_angstrom": 2.429, "share_of_its_oxygens_on_Si": 0.07, "share_of_its_oxygens_on_Hf": 0.79}, "P": {"effective_coordination_number": 3.97, "oxygen_bond_angstrom": 1.534, "share_of_its_oxygens_on_Si": 0.29, "share_of_its_oxygens_on_Hf": 0.62}}, "Si_O_Si_bridges": 44, "oxygens_on_one_Si": 9, "O_O_bonds": 0}, "structure_from_the_learned_potentials": {"cell_angstrom": [10.5, 10.5, 31.0], "elements": "O O O O O O Si Si O Si Si O Si Si O O O Si O O O O O Si O Si O O O O O O Si O O Si Si Si O Si O O O O Si O O O Si O O Si Si Si O Si O O O Si O Si O O O Si O O O Si O O O Hf O Hf O O Hf O O O O O Hf Hf O O O O O O Hf O Hf O O O O Hf O O O O O O Hf Hf Hf Hf O O Hf O O O Hf Hf O O O Hf O O O Hf Hf Hf O Hf O O O Hf Hf O O Hf O O O O O Hf O O P O O Nd P O O O Nd O O O O O P O O P P O O P O O", "tags": "01001011010111000000111110000110010111011001010100001110001000111111111121122112221212221211211211112221111212112222212221212222212112111211211111111111111111111111111111", "positions_angstrom": [[6.141, 8.973, 7.793], [8.168, 3.688, 11.307], [9.391, 1.949, 9.553], [10.166, 5.298, 6.747], [1.016, 7.938, 10.45], [6.963, 2.756, 8.905], [8.353, 3.233, 9.7], [10.171, 1.862, 14.63], [1.742, 6.793, 5.975], [4.72, 8.596, 10.771], [8.683, 5.002, 7.353], [8.888, 0.49, 11.588], [7.358, 4.734, 12.264], [2.835, 10.14, 13.732], [5.403, 3.307, 6.947], [3.148, 7.397, 8.151], [1.824, 9.548, 8.476], [3.17, 6.574, 6.747], [3.683, 3.306, 8.925], [4.172, 9.455, 9.542], [5.754, 9.549, 11.554], [6.681, 3.124, 16.175], [8.081, 6.15, 12.651], [2.606, 4.028, 10.03], [5.485, 7.226, 10.466], [0.199, 6.823, 6.497], [8.494, 9.266, 7.069], [4.538, 7.1, 6.018], [6.724, 8.22, 5.498], [2.246, 3.07, 11.355], [2.127, 5.782, 15.115], [7.877, 6.436, 7.131], [0.592, 8.653, 9.063], [1.297, 4.545, 9.344], [10.077, 9.801, 9.546], [9.039, 0.424, 9.99], [1.817, 8.237, 11.794], [5.905, 9.578, 13.159], [7.638, 0.006, 9.307], [7.94, 7.53, 13.489], [6.415, 8.074, 13.629], [3.407, 5.007, 6.998], [8.854, 4.558, 8.926], [1.402, 7.045, 12.845], [5.357, 8.448, 6.436], [7.034, 4.194, 13.865], [4.016, 9.436, 6.778], [2.861, 1.214, 13.102], [8.147, 7.855, 6.287], [7.968, 3.675, 6.667], [6.979, 1.038, 6.96], [7.304, 10.127, 7.78], [2.143, 2.6, 12.874], [5.044, 5.677, 10.39], [7.148, 0.068, 13.542], [4.506, 4.257, 7.914], [0.11, 7.644, 7.899], [5.345, 5.358, 8.827], [8.865, 8.692, 12.85], [3.329, 9.028, 8.226], [9.567, 7.525, 5.519], [6.842, 2.643, 7.295], [2.711, 8.531, 14.582], [9.76, 0.412, 14.041], [3.43, 8.125, 11.633], [8.679, 10.307, 13.009], [3.532, 5.242, 10.712], [0.1, 1.794, 16.161], [5.956, 4.938, 11.533], [2.456, 7.08, 14.056], [1.698, 9.658, 12.583], [0.659, 2.627, 13.59], [10.35, 3.572, 25.501], [5.681, 9.165, 17.82], [9.036, 5.677, 19.831], [10.348, 10.262, 23.975], [5.099, 9.144, 23.688], [3.132, 2.376, 20.955], [3.232, 0.83, 19.734], [5.098, 6.422, 23.489], [5.099, 3.893, 23.679], [6.847, 3.573, 25.498], [3.394, 10.257, 21.677], [8.598, 9.148, 23.682], [4.895, 3.591, 17.203], [6.848, 5.011, 23.969], [10.351, 6.378, 25.44], [10.346, 1.129, 25.452], [0.293, 7.48, 21.705], [1.598, 9.143, 23.684], [7.374, 2.142, 20.837], [3.073, 4.723, 21.954], [1.598, 7.67, 25.072], [10.145, 2.37, 21.277], [8.736, 3.797, 20.933], [8.6, 3.898, 23.686], [4.584, 9.937, 16.376], [1.424, 2.351, 18.779], [7.168, 4.87, 21.746], [4.978, 8.915, 21.355], [5.106, 1.172, 23.491], [8.599, 6.425, 23.486], [3.346, 8.818, 25.503], [6.647, 10.036, 21.858], [1.504, 4.502, 19.929], [2.792, 0.429, 17.719], [9.259, 5.117, 17.856], [1.599, 2.424, 25.077], [8.966, 6.985, 21.4], [5.098, 7.672, 25.075], [3.054, 4.066, 17.954], [1.755, 7.822, 19.793], [10.351, 5.009, 23.969], [3.349, 6.376, 25.444], [1.603, 6.42, 23.486], [10.347, 8.82, 25.499], [3.348, 10.257, 23.974], [1.552, 9.138, 21.291], [6.848, 6.379, 25.443], [6.849, 8.821, 25.501], [8.6, 1.177, 23.491], [1.404, 3.166, 21.664], [1.6, 3.89, 23.682], [4.146, 1.934, 16.286], [3.35, 3.57, 25.499], [3.35, 5.008, 23.969], [8.598, 7.675, 25.071], [5.1, 2.425, 25.073], [3.351, 1.128, 25.444], [8.574, 0.168, 21.247], [1.595, 1.17, 23.494], [4.764, 9.928, 19.563], [3.298, 7.788, 21.815], [6.849, 10.263, 23.976], [7.298, 1.795, 18.828], [10.38, 10.176, 21.924], [8.483, 4.732, 15.982], [8.599, 2.424, 25.078], [5.309, 2.485, 18.903], [6.792, 0.254, 17.769], [6.853, 1.13, 25.451], [8.452, 3.47, 18.788], [8.909, 0.622, 19.337], [2.041, 6.345, 21.093], [9.346, 7.025, 17.331], [8.683, 2.628, 14.638], [3.528, 0.542, 16.376], [9.284, 9.33, 16.443], [2.463, 0.296, 15.308], [0.211, 0.242, 17.754], [7.716, 3.682, 15.168], [7.129, 8.057, 16.958], [4.486, 10.004, 13.727], [4.45, 7.386, 17.836], [5.071, 3.865, 21.021], [3.841, 6.162, 13.619], [4.42, 4.722, 15.599], [3.861, 5.882, 19.899], [8.465, 8.676, 20.708], [1.485, 0.027, 19.866], [8.573, 8.013, 16.434], [3.005, 3.726, 13.814], [0.612, 4.496, 17.639], [3.383, 4.997, 14.54], [4.912, 6.505, 18.981], [10.421, 4.831, 21.89], [5.699, 5.255, 18.455], [1.67, 3.818, 18.533], [5.769, 7.484, 19.894], [8.518, 7.337, 15.028]]}, "structure_after_r2SCAN": {"cell_angstrom": [10.5, 10.5, 31.0], "elements": "O O O O O O Si Si O Si Si O Si Si O O O Si O O O O O Si O Si O O O O O O Si O O Si Si Si O Si O O O O Si O O O Si O O Si Si Si O Si O O O Si O Si O O O Si O O O Si O O O Hf O Hf O O Hf O O O O O Hf Hf O O O O O O Hf O Hf O O O O Hf O O O O O O Hf Hf Hf Hf O O Hf O O O Hf Hf O O O Hf O O O Hf Hf Hf O Hf O O O Hf Hf O O Hf O O O O O Hf O O P O O Nd P O O O Nd O O O O O P O O P P O O P O O", "tags": "01001011010111000000111110000110010111011001010100001110001000111111111121122112221212221211211211112221111212112222212221212222212112111211211111111111111111111111111111", "positions_angstrom": [[6.141, 8.973, 7.793], [8.182, 3.568, 11.275], [9.391, 1.949, 9.553], [10.166, 5.298, 6.747], [1.002, 7.888, 10.433], [6.963, 2.756, 8.905], [8.37, 3.218, 9.663], [10.325, 1.608, 14.502], [1.742, 6.793, 5.975], [4.718, 8.565, 10.752], [8.683, 5.002, 7.353], [8.88, 0.468, 11.577], [7.372, 4.607, 12.184], [2.907, 9.726, 13.679], [5.403, 3.307, 6.947], [3.148, 7.397, 8.151], [1.824, 9.548, 8.476], [3.17, 6.574, 6.747], [3.683, 3.306, 8.925], [4.172, 9.455, 9.542], [5.804, 9.426, 11.582], [6.957, 2.682, 15.971], [8.155, 5.98, 12.566], [2.58, 3.914, 10.059], [5.428, 7.164, 10.499], [0.199, 6.823, 6.497], [8.494, 9.266, 7.069], [4.538, 7.1, 6.018], [6.724, 8.22, 5.498], [2.56, 2.796, 11.342], [2.307, 5.372, 14.978], [7.877, 6.436, 7.131], [0.592, 8.653, 9.063], [1.179, 4.328, 9.604], [10.077, 9.801, 9.546], [9.042, 0.429, 9.972], [1.797, 8.031, 11.792], [6.006, 9.37, 13.175], [7.638, 0.006, 9.307], [8.099, 7.364, 13.375], [6.583, 7.888, 13.67], [3.407, 5.007, 6.998], [8.854, 4.558, 8.926], [1.577, 6.679, 12.699], [5.357, 8.448, 6.436], [7.091, 3.981, 13.772], [4.016, 9.436, 6.778], [2.968, 0.781, 13.012], [8.147, 7.855, 6.287], [7.968, 3.675, 6.667], [6.979, 1.038, 6.96], [7.304, 10.127, 7.78], [2.371, 2.233, 12.793], [5.011, 5.607, 10.391], [7.23, -0.125, 13.566], [4.506, 4.257, 7.914], [0.11, 7.644, 7.899], [5.345, 5.358, 8.827], [8.912, 8.555, 12.655], [3.329, 9.028, 8.226], [9.567, 7.525, 5.519], [6.842, 2.643, 7.295], [2.886, 8.097, 14.486], [9.836, 0.166, 13.982], [3.419, 8.182, 11.657], [8.73, 10.156, 12.929], [3.513, 5.174, 10.728], [0.163, 1.543, 16.061], [5.967, 4.86, 11.499], [2.634, 6.661, 13.904], [1.557, 9.313, 12.766], [0.901, 2.307, 13.529], [10.715, 2.873, 25.15], [6.084, 8.66, 17.468], [9.337, 5.17, 19.583], [10.713, 9.564, 23.625], [5.463, 8.445, 23.337], [3.504, 1.774, 20.648], [3.822, 0.202, 19.534], [5.463, 5.723, 23.138], [5.464, 3.194, 23.328], [7.211, 2.874, 25.148], [3.835, 9.604, 21.376], [8.963, 8.449, 23.332], [5.14, 2.981, 16.934], [7.213, 4.312, 23.618], [10.716, 5.68, 25.09], [10.711, 0.43, 25.102], [0.639, 6.889, 21.42], [1.962, 8.444, 23.333], [7.708, 1.526, 20.468], [3.421, 4.097, 21.618], [1.962, 6.971, 24.722], [10.383, 1.709, 21.039], [9.031, 3.213, 20.637], [8.964, 3.199, 23.336], [4.669, 9.348, 16.303], [1.333, 1.929, 18.696], [7.437, 4.157, 21.449], [5.399, 8.203, 21.095], [5.471, 0.473, 23.141], [8.963, 5.726, 23.135], [3.71, 8.12, 25.152], [7.06, 9.371, 21.54], [1.852, 4.023, 19.615], [3.199, 0.331, 17.566], [9.556, 4.686, 17.604], [1.963, 1.725, 24.726], [9.306, 6.516, 21.079], [5.462, 6.973, 24.725], [3.244, 3.242, 17.653], [2.082, 7.212, 19.49], [10.715, 4.31, 23.619], [3.714, 5.677, 25.094], [1.968, 5.721, 23.136], [10.711, 8.121, 25.149], [3.713, 9.558, 23.624], [1.938, 8.548, 20.921], [7.212, 5.68, 25.093], [7.214, 8.122, 25.15], [8.964, 0.478, 23.141], [1.689, 2.52, 21.212], [1.965, 3.192, 23.332], [4.592, 1.369, 15.835], [3.714, 2.871, 25.149], [3.714, 4.31, 23.619], [8.962, 6.976, 24.72], [5.465, 1.726, 24.723], [3.716, 0.429, 25.093], [8.97, -0.334, 20.878], [1.959, 0.472, 23.144], [5.276, 9.214, 19.288], [3.648, 7.164, 21.506], [7.213, 9.564, 23.626], [7.692, 1.276, 18.443], [10.748, 9.556, 21.565], [8.576, 4.472, 15.835], [8.964, 1.726, 24.727], [5.588, 1.848, 18.652], [7.054, -0.185, 17.327], [7.218, 0.431, 25.101], [8.792, 2.978, 18.515], [9.267, 0.1, 18.939], [2.373, 5.736, 20.818], [9.882, 6.551, 17.024], [8.924, 2.51, 14.341], [3.815, 0.106, 16.174], [9.787, 8.925, 16.353], [2.57, -0.134, 15.303], [0.682, -0.098, 17.471], [7.883, 3.417, 14.967], [7.665, 7.59, 16.882], [4.586, 9.702, 13.807], [5.047, 6.794, 17.671], [5.368, 3.325, 20.62], [4.04, 5.754, 13.524], [4.62, 4.37, 15.564], [4.152, 5.251, 19.546], [8.882, 8.169, 20.283], [2.006, -0.517, 19.543], [9.074, 7.616, 16.261], [3.279, 3.274, 13.823], [0.901, 4.063, 17.338], [3.593, 4.6, 14.468], [5.347, 5.851, 18.804], [10.8, 4.161, 21.543], [6.083, 4.553, 18.326], [1.851, 3.278, 18.249], [6.17, 6.646, 19.892], [8.901, 7.112, 14.805]]}, "notes_on_the_results": {"known_limit": "Where our DFT code holds a lanthanide's 4f shell in the core, it uses pslibrary's PAW files with an added f projector. That projector was set by agreement with VASP, so a repeat in VASP isn't wholly independent. "}, "run_times": ["melt and quench of 2 cells with the learned potential PET-MAD, 64 runs (170 atoms): 2,519 to 5,143 s each on 4 vCPUs (AMD EPYC, Intel Xeon).", "r²SCAN relaxation in our DFT code, 127 runs (170 atoms): 147 to 1,183 s each on 16 vCPUs (AMD EPYC, Intel Xeon).", "HSE06 single point in our DFT code, 4 runs (170 atoms): 701 to 963 s each on 16 vCPUs (Intel Xeon).", "r²SCAN relaxation in our DFT code (170 atoms): 905 s on 16 vCPUs (Intel Xeon)."]}